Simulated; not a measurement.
{"formula": "Tl4NpS4", "space_group": "C2/m", "property": "magnetic ordering temperature, exchange couplings and magnons", "method": {"name": "r²SCAN+rVV10 fit to collinear orders' energies, with a classical Monte Carlo", "program": "The DFT code and UppASD 6.0.2", "known_error": "Our tests had too few crystals with such spins to give its error."}, "notes": ["These values belong to the calculated collinear order, which may well not be the real one, and another order would have others.", "The couplings are from the energies of collinear orders, with the relaxed crystal held. 14 runs were made, in cells of up to 36 atoms. The k-meshes have 24 to 60 points.", "The Curie–Weiss temperature is much rougher than an ordering temperature, and can have the wrong sign where couplings compete.", "With the same couplings, quantum spins S would have mean-field and Curie–Weiss temperatures (S + 1)/S times as large as these classical ones.", "The remaining notes are on the crystal's structure and ground state.", "A partly filled 5f shell has several states in r²SCAN, and a calculation can end in one that is up to 0.1 eV per atom above the lowest, with another gap and another ranking of the magnetic orders.", "The ground state's moments on neptunium are the spins alone, without the orbital moments that spin–orbit coupling brings. The real moments on neptunium, and their order, may be quite different, or they may vanish.", "r²SCAN puts the filled 5f levels of neptunium too high and the empty ones too low, so the real gap may be much wider than r²SCAN's.", "r²SCAN+rVV10 can choose the wrong magnetic order, or give one to a crystal that really has none."], "caution": "Some of these results are doubtful; see the notes after them.", "values": {"curie_temperature_K": null}, "structure": {"cell": {"a": 13.829, "b": 4.074, "c": 10.367, "beta": 121.58}, "sites": [["Tl", "4i", 0.19, 0, 0.7629], ["Tl", "4i", 0.4181, 0, 0.6013], ["Np", "2a", 0, 0, 0], ["S", "4i", 0.1694, 0, 0.2889], ["S", "4i", 0.396, 0, 0.0574]], "relaxed_in": "r²SCAN+rVV10", "starting_structure": "a calculated one from the Alexandria database"}, "ground_state": {"method": "r²SCAN+rVV10", "program": "dft", "energy_above_hull_meV_per_atom": 0, "magnetic_order": "ferromagnetic", "kind_of_order_is_decided_in_this_method": false}, "notes_on_the_results": {"notes": ["Because of the f moments of Np, none of the figures below is given as a value.", "They are fitted to E = −Σ J e·e over pairs of unit vectors, so a positive J favours parallel spins. There are 4 couplings, out to 9.2 Å, which take in those of longer bonds. Of the couplings, 2 are too small to tell from none, and taken as none. The fit misses the energies by 0.27 meV per spin, where those energies span 6.3 meV per spin. So large a misfit could hide weak couplings that matter, so the results are rough. The spins are Np 3.0 μB, by the orders' net moments. Spin–orbit coupling is left out, and the functional describes the f moments of Np badly, so what follows may be far from the truth.", "The chief couplings in meV, each with the first atom's number of such neighbours: Np–Np +2.77 (2 at 4.07 Å), +0.17 (4 at 9.18 Å).", "All of one atom's couplings add up to: Np +6.21 meV.", "In the model this order is stable against every small turn, so no spiral, canting or other order lies lower.", "In a classical Monte Carlo (UppASD) it orders at 6.8 K, against 24 K in mean field. In one direction its order has next to no stiffness, since its layers or chains are hardly coupled or since couplings cancel, and a lone layer or chain of such spins never quite orders. So the Monte Carlo's figure is only an estimate: the temperature at which the order spreads across the finite sample that was simulated, or across one of its layers. Whether and where the real crystal orders would depend on its anisotropy and on quantum fluctuations, which are left out. The Curie–Weiss temperature is +24 K for these classical spins.", "Magnons, by UppASD's linear spin-wave theory without anisotropy: their band is 7.8 meV wide, and some spins twist almost freely, at least in one direction, so no stiffness is given for the long waves.", "The remaining notes are on the crystal's structure and ground state.", "The magnetic order is undecided, since the lowest states are too close to rank with confidence.", "The gap depends on the order: in r²SCAN+rVV10 and on the same k-points, another state, with opposed spins and no net moment, has a gap that is 0.05 eV wider."]}, "run_times": {"this_property": ["r²SCAN+rVV10 single point, 14 runs (spin-polarised): from 52 s (18 atoms, 60 k-points) to 5.2 min (36 atoms, 24 k-points) on 16 vCPUs, summing to 35 min.", "UppASD, classical Heisenberg Monte Carlo temperature scan with the model's ground state and spin waves (1 spin and 3 couplings per cell, supercells of some thousands of spins): 26 s on 16 vCPUs (Intel Xeon).", "Together these used 9.4 vCPU-hours."]}}